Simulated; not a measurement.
{"material": "amorphous SiO₂/largely crystalline HfO₂ with an oxide layer of 50% Dy and 50% Pa", "family": "dipole layers between amorphous silica and largely crystalline hafnia", "design": {"dopant": "Dy", "codopant": "Pa", "share": 50}, "added_cations_1e14_per_cm2": {"Dy": 3.63, "Pa": 3.63}, "method": "Learned potentials made this structure. NEP89 quenched the two films, and PET-MAD relaxed them, and then, with every mass set to 25 u, melted the middle of the stack at 5000 K, held it at 3200 K for 4.5 ps, cooled it to 1400 K in 9 ps and then to 100 K, and relaxed it. r²SCAN in our DFT code at 500 eV (PAW, Γ point, dipole correction) then relaxed it for up to 12 steps, towards 0.12 eV/Å. Atoms tagged 0 stayed where the potentials put them, and those tagged 2 moved as one body. The undoped stacks' and crystalline oxides' values were calculated beforehand in our DFT code, with the same PAW files. A threshold shift is the vacuum step of a blank, which is the same stack with a layer of HfO₂, less this stack's. The learned potential is poor for open 4f shells, so it melted Y in place of Dy, and only the DFT relaxation tells the two apart. There Dy is trivalent, with its 4f electrons held in the core, so their levels are left out of the gap.", "check_against_measurements": "This method missed its check: for six elements, differences between mean shifts were 0.32 V off, where 0.25 was allowed and predicting no change gives 0.44. That supports a large change's direction, and not its size. The other quantities are unchecked. Measured with Dy alone, in other stacks: about −0.25 V from a 1 nm cap, of which an unknown share reached the interface (Van Elshocht et al., Journal of Vacuum Science and Technology B 27, 209, 2009). No measured shift was compared for Pa.", "limits": "There is no silicon channel, gate metal or fixed charge, and the layer was put at the interface by hand. The potentials have no explicit long-range electrostatics. PET-MAD's energies favour large dipoles more than r²SCAN's do, so it probably exaggerates differences between layers. The slab's free faces can set its gap. The melt's height is fixed by an assumed volume for each oxide, which the added thickness mostly repeats.", "note": "This is one small glass. Its step scatters from glass to glass by 0.6 to 1.2 V, depending on the layer, so only the mean of many is a prediction. A state's shares are as our DFT code divides it among the atoms, and another division would give other shares.", "caution": "Some of these results are doubtful; see the notes after them.", "zero_of_the_shifts": "The blank only adds HfO₂ to HfO₂, which should shift nothing, yet its vacuum step lies 0.26 ± 0.05 V from that of the stack with no layer, for an unknown cause. So the zero of these shifts is unsure by about that much, and those from the blank were mostly more negative than the measured ones. This layer's mean shift is negative from the blank and positive from the stack with no layer, so the calculation doesn't show which way it moves a threshold.", "threshold_shift_of_all_cells_V": {"mean": -0.192, "standard_error": 0.068, "cells": 128, "mean_from_the_stack_with_no_layer": 0.073}, "r2SCAN": {"vacuum_step_hafnia_less_silica_eV": -0.875, "slab_gap_eV": 2.68, "highest_filled_state_shares": {"O": 0.93, "Si": 0.0, "Hf": 0.05, "Dy": 0.0, "Pa": 0.01}, "lowest_empty_state_shares": {"O": 0.09, "Si": 0.0, "Hf": 0.0, "Dy": 0.0, "Pa": 0.9}, "threshold_shift_V": 0.328, "largest_force_left_eV_per_angstrom": 0.518, "dopants": {"Dy": {"effective_coordination_number": 5.8, "oxygen_bond_angstrom": 2.313, "share_of_its_oxygens_on_Si": 0.62, "share_of_its_oxygens_on_Hf": 0.29}, "Pa": {"effective_coordination_number": 4.72, "oxygen_bond_angstrom": 2.141, "share_of_its_oxygens_on_Si": 0.37, "share_of_its_oxygens_on_Hf": 0.42}}, "Si_O_Si_bridges": 41, "oxygens_on_one_Si": 15, "O_O_bonds": 0}, "structure_from_the_learned_potentials": {"cell_angstrom": [10.5, 10.5, 30.0], "elements": "O O Si Si O O O O O Si O O O Si Si Si O O Si O Si O O Si O Si O Si O O O O O O O Si Si O Si O Si Si Si O O O Si Si O Si O O O O Si O O Si O O O O O O Si O O O O O Si O Hf O O O O Hf Hf Hf O O O O O Hf O Hf O Hf O O O O Hf Hf O O Hf O O O Hf Hf Hf O O O O Hf O O Hf O O Hf Hf O O O O O O O O Hf O Hf O O O O Hf O O O Hf Hf O Hf O O Hf O O Dy O O Dy Pa O Pa O Dy O Dy Pa O O O O O O O O O Pa O", "tags": "010111000101001111101011001110110110000000100001010000011011101101010011221212221111212121112222121211121222112221121122122111121112122122211212111111111111111111111111", "positions_angstrom": [[4.548, 9.423, 6.474], [9.879, 3.518, 9.498], [1.286, 8.733, 9.083], [0.662, 2.615, 9.91], [3.498, 0.726, 15.073], [3.6, 0.222, 10.348], [8.358, 1.677, 8.644], [8.595, 7.397, 7.937], [8.01, 4.345, 7.749], [4.123, 6.696, 10.46], [7.079, 8.586, 5.984], [4.173, 2.672, 10.999], [4.397, 6.359, 8.861], [4.321, 5.8, 7.364], [5.608, 8.353, 12.386], [2.551, 9.994, 15.681], [8.982, 8.373, 10.481], [9.865, 3.921, 16.032], [8.761, 5.277, 11.549], [0.946, 1.65, 8.626], [9.37, 7.224, 9.372], [2.76, 8.645, 8.395], [5.952, 1.275, 9.877], [7.572, 2.814, 12.904], [8.089, 6.135, 5.758], [7.242, 4.876, 6.405], [7.041, 9.086, 12.09], [4.349, 1.529, 9.852], [4.423, 9.491, 12.309], [6.336, 0.711, 5.502], [3.084, 7.893, 10.853], [3.63, 5.306, 11.158], [6.229, 2.314, 7.541], [5.733, 7.635, 13.804], [2.616, 3.329, 12.8], [0.662, 1.818, 7.015], [0.393, 9.435, 6.408], [3.767, 2.085, 8.476], [6.037, 2.273, 5.944], [2.039, 2.406, 6.439], [8.977, 3.139, 8.213], [6.831, 1.205, 8.542], [2.911, 9.529, 11.296], [0.237, 0.528, 6.109], [6.647, 10.227, 7.921], [4.456, 2.57, 5.803], [3.451, 2.866, 7.058], [8.432, 8.276, 12.009], [1.895, 8.942, 5.966], [3.029, 3.825, 11.319], [9.952, 2.892, 6.93], [6.951, 3.549, 5.432], [3.434, 4.455, 7.341], [9.718, 8.455, 5.815], [8.378, 7.651, 6.35], [6.101, 2.208, 13.07], [1.885, 3.64, 10.188], [3.227, 8.516, 6.821], [9.449, 8.985, 13.094], [10.161, 4.897, 12.181], [2.216, 10.419, 12.583], [3.613, 6.975, 6.494], [0.433, 1.759, 11.249], [5.472, 7.224, 11.18], [6.135, 9.835, 6.424], [8.84, 5.842, 10.023], [0.512, 7.299, 9.26], [5.232, 6.171, 15.883], [0.296, 9.447, 8.021], [5.799, 5.492, 6.798], [8.286, 3.449, 15.842], [1.383, 9.536, 10.48], [1.437, 0.072, 23.038], [5.272, 8.826, 22.559], [9.147, 10.364, 20.078], [0.069, 0.075, 24.511], [7.928, 3.781, 14.242], [9.274, 1.821, 24.138], [1.437, 7.072, 23.037], [9.274, 8.82, 24.141], [9.406, 9.979, 17.022], [9.066, 1.885, 18.556], [6.092, 3.547, 20.864], [6.057, 1.625, 18.526], [5.317, 7.074, 24.517], [1.237, 5.456, 16.715], [8.129, 0.071, 24.566], [2.453, 7.151, 19.197], [2.549, 1.822, 22.754], [5.397, 5.494, 20.391], [8.284, 1.87, 16.154], [1.379, 3.477, 20.898], [0.07, 7.074, 24.511], [8.129, 3.572, 24.565], [4.022, 8.82, 24.142], [6.686, 7.072, 23.043], [0.077, 7.078, 17.086], [0.022, 5.327, 22.554], [5.248, 1.675, 20.429], [7.797, 1.822, 22.755], [9.308, 3.634, 20.501], [7.392, 7.92, 16.093], [4.403, 1.321, 17.017], [1.437, 3.572, 23.037], [2.401, 10.488, 19.346], [8.129, 7.071, 24.568], [5.318, 0.073, 24.516], [7.798, 5.323, 22.754], [3.838, 8.789, 18.725], [2.283, 3.464, 19.092], [7.8, 8.821, 22.755], [5.318, 3.573, 24.517], [4.021, 5.321, 24.143], [6.523, 9.013, 18.708], [1.061, 1.654, 18.96], [4.022, 1.82, 24.144], [10.248, 8.706, 20.479], [3.61, 1.782, 18.979], [0.023, 8.826, 22.554], [5.271, 5.326, 22.56], [0.525, 1.797, 14.461], [0.069, 3.573, 24.509], [2.877, 3.572, 24.565], [3.951, 10.462, 20.655], [9.244, 7.031, 20.179], [5.308, 4.779, 17.229], [6.452, 7.154, 20.982], [6.686, 0.071, 23.044], [5.889, 6.178, 18.543], [5.75, 10.374, 16.582], [1.214, 8.8, 19.04], [2.877, 0.071, 24.566], [10.117, 1.787, 20.382], [0.022, 1.826, 22.552], [2.55, 8.822, 22.751], [2.455, 0.257, 17.18], [9.273, 5.321, 24.139], [6.686, 3.572, 23.043], [5.271, 1.827, 22.559], [10.26, 5.359, 20.511], [6.459, 0.127, 20.863], [2.876, 7.071, 24.564], [5.277, 8.786, 20.366], [2.549, 5.322, 22.753], [1.127, 0.074, 20.948], [7.106, 6.163, 14.576], [1.072, 9.647, 15.107], [9.259, 6.603, 14.746], [4.134, 1.372, 13.081], [0.1, 0.493, 12.906], [8.73, 1.66, 12.818], [7.742, 0.318, 18.144], [3.525, 8.715, 15.833], [0.661, 4.007, 13.789], [1.691, 3.46, 17.177], [0.098, 1.843, 16.793], [9.651, 8.267, 15.692], [1.166, 5.317, 19.024], [4.089, 4.38, 19.13], [1.214, 7.057, 20.953], [8.136, 6.653, 12.349], [4.628, 3.087, 16.366], [3.95, 6.968, 20.499], [7.212, 4.441, 16.566], [1.599, 5.507, 14.868], [2.935, 6.291, 17.448], [5.359, 8.199, 16.8], [7.695, 4.031, 11.757]]}, "structure_after_r2SCAN": {"cell_angstrom": [10.5, 10.5, 30.0], "elements": "O O Si Si O O O O O Si O O O Si Si Si O O Si O Si O O Si O Si O Si O O O O O O O Si Si O Si O Si Si Si O O O Si Si O Si O O O O Si O O Si O O O O O O Si O O O O O Si O Hf O O O O Hf Hf Hf O O O O O Hf O Hf O Hf O O O O Hf Hf O O Hf O O O Hf Hf Hf O O O O Hf O O Hf O O Hf Hf O O O O O O O O Hf O Hf O O O O Hf O O O Hf Hf O Hf O O Hf O O Dy O O Dy Pa O Pa O Dy O Dy Pa O O O O O O O O O Pa O", "tags": "010111000101001111101011001110110110000000100001010000011011101101010011221212221111212121112222121211121222112221121122122111121112122122211212111111111111111111111111", "positions_angstrom": [[4.548, 9.423, 6.474], [9.893, 3.514, 9.488], [1.286, 8.733, 9.083], [0.703, 2.645, 9.89], [3.545, 0.587, 14.933], [3.58, 0.404, 10.537], [8.358, 1.677, 8.644], [8.595, 7.397, 7.937], [8.01, 4.345, 7.749], [4.116, 6.702, 10.458], [7.079, 8.586, 5.984], [4.315, 2.854, 10.922], [4.397, 6.359, 8.861], [4.321, 5.8, 7.364], [5.625, 8.305, 12.414], [2.612, 9.816, 15.462], [8.996, 8.32, 10.492], [9.987, 3.665, 16.014], [8.795, 5.166, 11.408], [0.946, 1.65, 8.626], [9.374, 7.202, 9.349], [2.76, 8.645, 8.395], [5.96, 1.26, 9.881], [7.678, 2.62, 12.694], [8.089, 6.135, 5.758], [7.242, 4.876, 6.405], [7.081, 8.966, 12.117], [4.381, 1.621, 9.87], [4.478, 9.463, 12.29], [6.336, 0.711, 5.502], [3.112, 7.942, 10.806], [3.544, 5.374, 11.195], [6.229, 2.314, 7.541], [5.76, 7.616, 13.863], [2.622, 3.209, 12.696], [0.662, 1.818, 7.015], [0.393, 9.435, 6.408], [3.767, 2.085, 8.476], [6.037, 2.273, 5.944], [2.039, 2.406, 6.439], [8.977, 3.139, 8.213], [6.831, 1.205, 8.542], [2.956, 9.539, 11.321], [0.237, 0.528, 6.109], [6.647, 10.227, 7.921], [4.456, 2.57, 5.803], [3.451, 2.866, 7.058], [8.445, 8.119, 12.008], [1.895, 8.942, 5.966], [3.046, 3.85, 11.276], [9.952, 2.892, 6.93], [6.951, 3.549, 5.432], [3.434, 4.455, 7.341], [9.718, 8.455, 5.815], [8.378, 7.651, 6.35], [6.166, 2.206, 13.046], [1.944, 3.655, 10.103], [3.227, 8.516, 6.821], [9.501, 8.753, 13.092], [10.237, 4.852, 11.956], [2.216, 10.29, 12.628], [3.613, 6.975, 6.494], [0.536, 1.814, 11.256], [5.463, 7.164, 11.231], [6.135, 9.835, 6.424], [8.809, 5.81, 9.922], [0.512, 7.299, 9.26], [5.36, 5.971, 15.704], [0.296, 9.447, 8.021], [5.799, 5.492, 6.798], [8.428, 3.182, 15.633], [1.4, 9.571, 10.471], [1.554, -0.534, 22.851], [5.389, 8.22, 22.372], [9.283, 9.746, 19.996], [0.185, -0.53, 24.324], [8.456, 3.46, 13.95], [9.391, 1.216, 23.951], [1.553, 6.466, 22.85], [9.391, 8.215, 23.954], [9.434, 9.551, 16.885], [9.061, 1.249, 18.48], [6.219, 2.92, 20.7], [6.121, 1.051, 18.364], [5.434, 6.469, 24.33], [1.205, 4.848, 16.526], [8.246, -0.534, 24.379], [2.604, 6.568, 18.953], [2.666, 1.216, 22.567], [5.536, 4.833, 20.211], [8.433, 1.626, 15.966], [1.429, 2.868, 20.708], [0.186, 6.469, 24.324], [8.245, 2.967, 24.378], [4.138, 8.215, 23.955], [6.802, 6.466, 22.856], [0.415, 6.713, 16.838], [0.138, 4.722, 22.366], [5.336, 1.096, 20.258], [7.914, 1.217, 22.568], [9.414, 3.071, 20.282], [7.595, 7.612, 15.78], [4.55, 0.988, 16.928], [1.553, 2.966, 22.85], [2.544, 9.9, 19.142], [8.245, 6.466, 24.38], [5.434, -0.532, 24.328], [7.914, 4.717, 22.567], [3.92, 8.192, 18.457], [2.314, 2.888, 18.893], [7.916, 8.216, 22.568], [5.434, 2.968, 24.33], [4.138, 4.716, 23.956], [6.582, 8.453, 18.429], [1.116, 1.058, 18.744], [4.138, 1.215, 23.957], [10.445, 8.101, 20.315], [3.696, 1.29, 18.894], [0.139, 8.221, 22.367], [5.388, 4.721, 22.372], [0.368, 1.597, 14.189], [0.185, 2.968, 24.322], [2.993, 2.967, 24.378], [4.097, 9.838, 20.435], [9.396, 6.471, 19.969], [5.03, 4.544, 17.082], [6.552, 6.559, 20.78], [6.803, -0.535, 22.856], [6.205, 5.262, 18.414], [5.809, 10.01, 16.275], [1.355, 8.232, 18.858], [2.994, -0.534, 24.378], [10.261, 1.236, 20.23], [0.138, 1.221, 22.365], [2.667, 8.217, 22.564], [2.713, -0.182, 17.055], [9.39, 4.716, 23.952], [6.802, 2.967, 22.856], [5.387, 1.222, 22.372], [10.365, 4.782, 20.319], [6.627, -0.437, 20.59], [2.992, 6.466, 24.377], [5.362, 8.134, 20.107], [2.666, 4.717, 22.566], [1.28, -0.509, 20.762], [7.292, 5.812, 14.475], [1.032, 9.681, 15.08], [9.458, 6.188, 14.618], [4.134, 1.415, 13.007], [0.076, 0.308, 12.668], [8.67, 1.339, 12.408], [7.827, -0.345, 18.307], [3.471, 8.452, 15.366], [0.499, 3.789, 13.596], [1.776, 2.852, 16.98], [0.048, 1.278, 16.572], [9.814, 7.901, 15.561], [1.229, 4.758, 18.792], [4.066, 3.888, 19.054], [1.376, 6.462, 20.744], [8.14, 6.495, 12.284], [4.755, 2.75, 16.278], [4.098, 6.406, 20.243], [7.229, 4.184, 16.031], [1.725, 5.011, 14.734], [3.163, 5.553, 17.241], [5.411, 8.001, 16.146], [7.758, 3.894, 11.596]]}, "notes_on_the_results": {"known_limit": "Where our DFT code holds a lanthanide's 4f shell in the core, it uses pslibrary's PAW files with an added f projector. That projector was set by agreement with VASP, so a repeat in VASP isn't wholly independent. "}, "run_times": ["melt and quench of 2 cells with the learned potential PET-MAD, 64 runs (168 atoms): 2,068 to 5,717 s each on 4 vCPUs (AMD EPYC, Intel Xeon).", "r²SCAN relaxation in our DFT code, 128 runs (168 atoms): 324 to 1,745 s each on 16 vCPUs (AMD EPYC, Intel Xeon).", "HSE06 single point in our DFT code, 4 runs (168 atoms): 558 to 1,203 s each on 16 vCPUs (AMD EPYC, Intel Xeon)."]}